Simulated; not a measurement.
{"formula": "Rh2O3", "space_group": "Pbca", "property": "band gap", "method": {"name": "HSE06, without phonons or spin–orbit coupling, but for the values that name the coupling", "program": "dft", "known_error": "In our tests on 13 compounds of Ru, Rh or Os without moments, to which it gave under 2.3 eV, HSE06's gap was always wider than the measured one, by 0.35 eV on average."}, "notes": ["HSE06's band edges were sought on its k-mesh, at points where the ground state's bands lie at or near their edges, and where its own levels pointed to a narrower gap. So a place that symmetry doesn't fix is usually taken from those bands, and is only rough.", "Coordinates of k are in the reciprocal axes of the conventional cell."], "structure": {"cell": {"a": 5.159, "b": 5.452, "c": 14.738}, "sites": [["Rh", "8c", 0.0008, 0.1795, 0.0758], ["Rh", "8c", 0.0008, 0.25, 0.8217], ["O", "8c", 0.1431, 0.1108, 0.2028], ["O", "8c", 0.1509, 0.6589, 0.5522], ["O", "8c", 0.1993, 0.533, 0.8756]], "relaxed_in": "r²SCAN", "starting_structure": "a calculated one from the Materials Project"}, "values": {"band_gap_eV": 2.4, "gap_type": "indirect, but nearly direct", "valence_top_at": "near k = (0.13, 0, 0)", "conduction_bottom_at": "Γ", "least_direct_gap_eV": 2.41, "least_direct_gap_at": "Γ", "band_gap_with_spin_orbit_eV": 2.4}, "measured": ["Measured: band gap 1.2 eV (III)."], "ground_state": {"method": "r²SCAN", "program": "dft", "energy_above_hull_meV_per_atom": 0, "band_gap_eV": 0.94, "magnetic_order": "none"}, "notes_on_the_results": {"notes": ["At their nearest, the two edges' k-points lie 0.15 Å⁻¹ apart.", "Spin–orbit coupling doesn't change the gap in r²SCAN on this structure, and so is taken not to change HSE06's."]}, "run_times": {"this_property": ["HSE06 single point with band energies (40 atoms, 36 k-points, bands at 6 k-points): 45 s on 32 vCPUs (AMD EPYC).", "r²SCAN+SOC single point with band energies (40 atoms, 40 k-points, with a search for the band edges over many further k-points): 37 s on 16 vCPUs (AMD EPYC).", "Together these used 34 vCPU-minutes.", "Of these, the runs added for a study of the band edges with spin–orbit coupling (methods run: r²SCAN+SOC) used 9.9 vCPU-minutes.", "A calculation may also rest on runs that weren't added for it."]}}